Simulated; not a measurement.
{"formula": "C16H18Cl2O2Sn", "space_group": "P-1", "property": "Bader charges", "method": {"name": "r²SCAN+rVV10, with Bader's analysis of the density", "program": "our DFT code", "known_error": "In our tests on over 100 crystals, our DFT code's and VASP's mean charges of an element differed by 0.01 e in the median, and by about 0.3 e at most, in perchlorates, where our DFT code's match a calculation with all the electrons."}, "notes": ["Sites are numbered by element in the order of the structure's list, and are given only where an element's atoms differ by 0.05 e or more.", "A Bader charge is not an oxidation state: in a salt it's usually smaller, and in an alloy it also counts how the atoms share the space.", "Our own script averages the atoms' charges, and gives any maximum of the density on a bond between two like atoms of a non-metal or metalloid to those atoms.", "The values leave out spin–orbit coupling.", "The remaining notes are on the crystal's structure and ground state.", "In a crystal of molecules, the gap in r²SCAN+rVV10 was typically 35 to 45% narrower than by G₀W₀ in our tests."], "values": {"mean_charges_e": {"Sn": 1.84, "H": 0.06, "C": 0.05, "O": -1.18, "Cl": -0.65}, "charges_of_unlike_sites_e": {"C1": -0.04, "C2": -0.02, "C3": -0.03, "C4": -0.04, "C5": -0.02, "C6": -0.02, "C7": -0.04, "C8": 0.44, "C9": -0.36, "C10": 0.43, "C11": 0.0, "C12": 0.43, "C13": -0.36, "C14": 0.45, "C15": -0.04, "C16": 0.01}, "mean_basin_volumes_Å3": {"Sn": 15.1, "H": 6.7, "C": 10.6, "O": 12.6, "Cl": 34.7}}, "structure": {"cell": {"a": 7.285, "b": 8.446, "c": 13.69, "alpha": 91.52, "beta": 83.14, "gamma": 82.02}, "sites": [["Sn", "2i", 0.2474, 0.2561, 0.2428], ["H", "2i", -0.0318, 0.1736, 0.9128], ["H", "2i", 0.0761, 0.8811, 0.9015], ["H", "2i", 0.1614, 0.1312, 0.703], ["H", "2i", 0.1605, 0.8817, 0.3997], ["H", "2i", 0.1836, 0.4212, 0.69], ["H", "2i", 0.1944, 0.3634, 0.9008], ["H", "2i", 0.21, 0.9639, 0.1671], ["H", "2i", 0.2329, 0.9508, 0.5559], ["H", "2i", 0.2289, 0.6383, 0.8311], ["H", "2i", 0.2541, 0.1018, 0.0736], ["H", "2i", 0.2899, 0.5256, 0.5289], ["H", "2i", 0.2427, 0.6471, 0.9609], ["H", "2i", 0.347, 0.8337, 0.3011], ["H", "2i", 0.3722, 0.4849, 0.3503], ["H", "2i", 0.3951, 0.8162, 0.4248], ["H", "2i", 0.4165, 0.5207, 0.8813], ["H", "2i", 0.463, 0.7371, 0.1252], ["H", "2i", 0.4605, 0.691, 0.6723], ["C", "2i", 0.1164, 0.1291, 0.9022], ["C", "2i", 0.176, 0.9648, 0.896], ["C", "2i", 0.2065, 0.1788, 0.6327], ["C", "2i", 0.2207, 0.3404, 0.6257], ["C", "2i", 0.2486, 0.0756, 0.5496], ["C", "2i", 0.2446, 0.2365, 0.8949], ["C", "2i", 0.2807, 0.399, 0.535], ["C", "2i", 0.309, 0.1356, 0.46], ["C", "2i", 0.2993, 0.0512, 0.141], ["C", "2i", 0.3087, 0.8839, 0.3759], ["C", "2i", 0.3288, 0.2978, 0.4511], ["C", "2i", 0.3229, 0.6334, 0.8877], ["C", "2i", 0.3928, 0.3548, 0.3528], ["C", "2i", 0.3662, 0.9108, 0.8826], ["C", "2i", 0.4351, 0.18, 0.8803], ["C", "2i", 0.5008, 0.9835, 0.1262], ["O", "2i", 0.3478, 0.0455, 0.3731], ["O", "2i", 0.4431, 0.7531, 0.8752], ["Cl", "2i", 0.0605, 0.7634, 0.676], ["Cl", "2i", 0.1583, 0.4819, 0.145]], "relaxed_in": "r²SCAN+rVV10", "starting_structure": "a measured one from the Crystallography Open Database"}, "ground_state": {"method": "r²SCAN+rVV10", "program": "our DFT code", "energy_above_hull_meV_per_atom": 177, "magnetic_order": "none"}, "notes_on_the_results": {"notes": ["The basins leave out 3% of the cell, where the density is under 0.001 electrons per bohr³.", "The remaining notes are on the crystal's structure and ground state.", "Its volume ends 6% smaller than in the measured structure from which it began. The calculation leaves out thermal and zero-point expansion."]}, "run_times": {"this_property": ["Our DFT code, r²SCAN+rVV10 single point with Bader charges (78 atoms, 60 k-points): 71 s on 16 vCPUs (Intel Xeon)."]}}